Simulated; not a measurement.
{"formula": "Ba2CrUS6", "space_group": "C2/m", "property": "effective masses", "method": {"name": "r²SCAN without spin–orbit coupling or phonons, as the bare bands' conductivity masses, averaged over each edge's carriers at 300 K", "program": "The DFT code and BoltzTraP2 26.3.1", "known_error": "We have no test on magnets or on bands as narrow as its holes', whose masses depend strongly on the functional, and whose real carriers often hop as small polarons."}, "notes": ["A carrier's mass is the harmonic mean over directions.", "The distance to the next band is the least at one k-point, among the states within 0.1 eV of the edge.", "The moments are held in their order, which a real crystal may have lost at 300 K. Another order, even of nearly the same energy, can halve or double a heavy mass.", "Values are capped at 50 mₑ. A heavier mass is only rough, and the interpolation's noise can make it far too light.", "In reality an actinide's 5f bands are much changed by spin–orbit coupling and by correlation, which are left out, so the figures for any edge that is made of them are only a rough guide.", "The remaining notes are on the crystal's structure and ground state.", "A partly filled 5f shell has several states in r²SCAN, and a calculation can end in one that is up to 0.1 eV per atom above the lowest, with another gap and another ranking of the magnetic orders.", "The ground state's moments on uranium are the spins alone, without the orbital moments that spin–orbit coupling brings. The real moments on uranium, and their order, may be quite different, or they may vanish.", "r²SCAN puts the filled 5f levels of uranium too high and the empty ones too low, so the real gap may be much wider than r²SCAN's.", "r²SCAN can choose the wrong magnetic order, or give one to a crystal that really has none."], "values": {"electron_mass_mₑ": 2.3, "electron_masses_by_direction_mₑ": {"normal to the bc plane": 0.81, "along c": 28, "along b": 30}, "electron_density_of_states_mass_mₑ": 5.7, "effective_density_of_conduction_states_at_300_K_per_cm3": 3.5e+20, "distance_to_the_next_conduction_band_of_its_spin_eV": 0.03, "hole_mass_mₑ": 3.4, "hole_masses_by_direction_mₑ": {"along b": 2.2, "along c": 2.5, "normal to the bc plane": "over 50"}, "hole_density_of_states_mass_mₑ": 4.1, "effective_density_of_valence_states_at_300_K_per_cm3": 2.1e+20, "distance_to_the_next_valence_band_of_its_spin_eV": 0.02}, "structure": {"cell": {"a": 12.103, "b": 6.956, "c": 7.084, "beta": 125.58}, "sites": [["Ba", "4i", 0.2522, 0, 0.7552], ["Cr", "2a", 0, 0, 0], ["U", "2d", 0, 0.5, 0.5], ["S", "4i", 0.2406, 0, 0.2958], ["S", "8j", 0.0289, 0.2412, 0.7881]], "relaxed_in": "r²SCAN", "starting_structure": "a calculated one from the Alexandria database"}, "ground_state": {"method": "r²SCAN", "program": "dft", "energy_above_hull_meV_per_atom": 0, "magnetic_order": "antiferromagnetic"}, "notes_on_the_results": {"notes": ["Holes: 2.17 mₑ along b, 2.47 along c and 220 normal to the bc plane, with a harmonic mean of 3.45. Their density-of-states mass, with all bands and valleys, is 4.14 mₑ. At the edge's own wavevector, the next band of its spin lies 0.06 eV lower. Among the states within 0.1 eV of the edge, that vertical distance falls to about 0.02 eV.", "The magnetic cell is twice as large as the crystal's primitive cell. That folds the bands, so the next band can be the same one, brought from another wavevector."]}, "run_times": {"this_property": ["r²SCAN single point with band energies, 6 runs (20 atoms, 90 k-points, spin-polarised): from 45 s (bands at 16 k-points) to 3.5 min (bands at 320 k-points) on 16 vCPUs (Intel Xeon), summing to 10 min.", "BoltzTraP2, band interpolation and Boltzmann transport (20 atoms, 18 bands, 549 irreducible k-points): 30 s on 4 vCPUs (Intel Xeon).", "Together these used 2.8 vCPU-hours."]}}